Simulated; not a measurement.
{"material": "amorphous SiO₂/largely crystalline HfO₂ with an oxide layer of 75% Sc and 25% Y", "family": "dipole layers between amorphous silica and largely crystalline hafnia", "design": {"dopant": "Y", "codopant": "Sc", "share": 75}, "added_cations_1e14_per_cm2": {"Sc": 5.44, "Y": 1.81}, "method": "Learned potentials made this structure. NEP89 quenched the two films, and PET-MAD relaxed them, and then, with every mass set to 25 u, melted the middle of the stack at 5000 K, held it at 3200 K for 4.5 ps, cooled it to 1400 K in 9 ps and then to 100 K, and relaxed it. r²SCAN at 500 eV (PAW, Γ point, dipole correction) then relaxed it for up to 12 steps, towards 0.12 eV/Å. Atoms tagged 0 stayed where the potentials put them, and those tagged 2 moved as one body. The undoped stacks' and crystalline oxides' values were calculated beforehand in the DFT code, with the same PAW files. A threshold shift is the vacuum step of a blank, which is the same stack with a layer of HfO₂, less this stack's.", "check_against_measurements": "This method missed its check: for six elements, differences between mean shifts were 0.32 V off, where 0.25 was allowed and predicting no change gives 0.44. That supports a large change's direction, and not its size. The other quantities are unchecked. Measured with Sc alone, in other stacks: −0.05 V for a whole film of its oxide, with fixed charge taken out (Adachi et al., ECS Transactions 11(4), 157, 2007). Measured with Y alone, in other stacks: −0.14 V for 0.1 nm of its oxide, and −0.22 V for 0.7 nm (Zheng et al., IEEE Transactions on Electron Devices, 2022).", "limits": "There is no silicon channel, gate metal or fixed charge, and the layer was put at the interface by hand. The potentials have no explicit long-range electrostatics. PET-MAD's energies favour large dipoles more than r²SCAN's do, so it probably exaggerates differences between layers. The slab's free faces can set its gap. The melt's height is fixed by an assumed volume for each oxide, which the added thickness mostly repeats.", "note": "This is one small glass. Its step scatters from glass to glass by 0.6 to 1.2 V, depending on the layer, so only the mean of many is a prediction. A state's shares are as the DFT code divides it among the atoms, and another division would give other shares.", "zero_of_the_shifts": "The blank only adds HfO₂ to HfO₂, which should shift nothing, yet its vacuum step lies 0.26 ± 0.05 V from that of the stack with no layer, for an unknown cause. So the zero of these shifts is unsure by about that much, and those from the blank were mostly more negative than the measured ones. This layer's mean shift is negative from the blank and positive from the stack with no layer, so the calculation doesn't show which way it moves a threshold.", "threshold_shift_of_all_cells_V": {"mean": -0.136, "standard_error": 0.066, "cells": 128, "mean_from_the_stack_with_no_layer": 0.129}, "r2SCAN": {"vacuum_step_hafnia_less_silica_eV": -2.015, "slab_gap_eV": 3.646, "highest_filled_state_shares": {"O": 0.93, "Si": 0.0, "Hf": 0.02, "Sc": 0.01, "Y": 0.03}, "lowest_empty_state_shares": {"O": 0.4, "Si": 0.0, "Hf": 0.6, "Sc": 0.0, "Y": 0.0}, "threshold_shift_V": 0.587, "largest_force_left_eV_per_angstrom": 0.09, "dopants": {"Sc": {"effective_coordination_number": 4.94, "oxygen_bond_angstrom": 2.062, "share_of_its_oxygens_on_Si": 0.34, "share_of_its_oxygens_on_Hf": 0.59}, "Y": {"effective_coordination_number": 5.11, "oxygen_bond_angstrom": 2.306, "share_of_its_oxygens_on_Si": 0.27, "share_of_its_oxygens_on_Hf": 0.64}}, "Si_O_Si_bridges": 43, "oxygens_on_one_Si": 10, "O_O_bonds": 0}, "structure_from_the_learned_potentials": {"cell_angstrom": [10.5, 10.5, 29.0], "elements": "O Si Si Si O O O Si O O O Si Si O Si O Si Si Si O Si O O Si O O O Si Si O O O O O Si O O Si O O Si O O O O Si O O Si O O O O Si O Si O O O Si Si O O Si O O O O O O O O O O O O O O O Hf O O O Hf O O O Hf O O Hf O Hf O O O O Hf O O O Hf O O Hf O O Hf Hf Hf O O O Hf O Hf O O O O O Hf Hf Hf Hf O O O Hf Hf O O Hf O O O Hf Hf Hf O Hf O O O Sc Y O Sc O O Sc O Sc Sc O O O Sc O O Y O O O", "tags": "00111100000110111001000110100110001110100111110011010100111110001101111012212111111212121221211121122221122121122121221212122111122212221121222111111111111111111111", "positions_angstrom": [[3.377, 3.662, 5.918], [4.443, 4.417, 6.902], [7.197, 6.652, 9.119], [6.42, 2.88, 13.441], [7.249, 6.802, 12.698], [1.41, 6.507, 11.975], [4.053, 10.207, 8.367], [3.452, 9.07, 7.364], [10.32, 10.194, 5.732], [0.429, 7.787, 7.015], [9.6, 4.135, 7.23], [3.953, 8.612, 12.095], [4.484, 10.442, 9.881], [0.727, 4.237, 5.275], [4.117, 1.605, 15.152], [3.36, 0.796, 10.625], [1.022, 7.962, 11.384], [1.226, 7.245, 8.364], [0.24, 4.218, 8.348], [2.899, 4.818, 13.319], [5.361, 7.169, 6.847], [0.87, 9.965, 8.187], [9.397, 2.346, 5.241], [8.792, 9.063, 10.735], [0.828, 1.283, 9.934], [4.699, 8.564, 6.46], [7.589, 2.859, 9.98], [9.644, 3.925, 5.643], [10.428, 0.563, 8.862], [2.249, 8.987, 12.0], [9.24, 10.245, 9.672], [4.219, 6.012, 6.78], [7.773, 5.666, 7.874], [6.551, 6.678, 5.855], [2.051, 1.724, 10.868], [5.034, 3.179, 10.629], [10.106, 3.78, 9.73], [0.819, 9.331, 6.687], [6.511, 1.79, 12.167], [2.749, 7.837, 8.202], [1.814, 3.294, 6.121], [8.181, 7.81, 9.809], [1.673, 1.619, 12.394], [4.86, 9.192, 13.275], [6.316, 4.371, 12.783], [2.911, 5.845, 12.097], [6.019, 4.172, 6.51], [0.948, 5.666, 8.46], [6.264, 2.153, 10.588], [5.879, 0.771, 9.844], [9.992, 1.498, 7.609], [10.083, 8.607, 11.716], [1.41, 1.772, 5.711], [3.785, 3.951, 9.988], [2.364, 9.515, 6.236], [7.235, 5.285, 6.365], [3.931, 7.046, 12.456], [2.42, 3.199, 10.354], [0.868, 7.852, 9.799], [8.947, 3.378, 10.775], [7.192, 5.436, 11.889], [4.112, 3.984, 8.427], [5.928, 7.349, 8.374], [10.37, 1.303, 6.027], [6.652, 5.746, 10.358], [9.406, 2.19, 11.714], [1.483, 3.366, 7.719], [7.838, 9.674, 11.929], [4.58, 9.016, 10.66], [8.631, 4.725, 11.63], [3.508, 5.387, 10.661], [8.346, 4.826, 5.248], [1.433, 0.152, 16.197], [3.382, 5.413, 21.941], [10.38, 0.162, 21.938], [1.69, 6.791, 20.094], [6.88, 7.941, 21.751], [6.754, 9.492, 18.015], [10.158, 0.321, 13.901], [3.374, 8.247, 19.568], [1.759, 5.372, 16.257], [10.358, 1.114, 18.208], [8.759, 8.292, 14.757], [10.381, 3.939, 23.327], [1.663, 1.422, 20.122], [8.63, 2.646, 23.698], [5.052, 9.454, 19.894], [1.631, 1.276, 22.221], [3.795, 4.46, 18.762], [5.13, 7.898, 23.707], [3.382, 3.938, 23.324], [8.403, 10.322, 16.324], [5.133, 1.275, 22.221], [9.894, 8.559, 17.458], [1.479, 9.21, 19.368], [5.121, 6.85, 20.044], [3.38, 2.687, 21.738], [8.482, 0.203, 18.261], [4.788, 5.367, 16.13], [1.635, 5.086, 23.758], [3.381, 0.16, 21.935], [8.631, 6.531, 22.238], [1.63, 2.645, 23.692], [8.535, 6.22, 16.433], [3.252, 4.548, 15.25], [8.631, 10.342, 23.755], [10.382, 5.415, 21.946], [6.727, 8.295, 19.702], [10.38, 9.195, 23.334], [1.832, 0.264, 18.057], [1.396, 3.812, 19.287], [5.131, 2.644, 23.693], [10.374, 2.691, 21.74], [8.43, 5.591, 18.318], [5.132, 5.085, 23.757], [10.348, 7.943, 19.452], [10.372, 7.942, 21.752], [8.628, 7.899, 23.713], [3.535, 9.508, 17.808], [6.88, 2.689, 21.738], [4.933, 0.617, 16.154], [8.63, 1.279, 22.224], [7.014, 2.811, 19.608], [5.133, 6.527, 22.235], [6.882, 3.938, 23.326], [8.588, 1.503, 20.139], [3.394, 6.964, 18.017], [6.95, 1.549, 18.123], [7.67, 8.263, 16.451], [3.381, 9.194, 23.33], [6.883, 5.414, 21.943], [1.632, 10.341, 23.752], [10.409, 2.53, 19.645], [5.13, 10.341, 23.753], [1.628, 7.899, 23.705], [8.633, 5.087, 23.759], [5.084, 5.796, 18.032], [3.236, 2.801, 19.661], [6.881, 9.193, 23.333], [3.08, 2.684, 15.776], [1.631, 6.528, 22.235], [6.882, 0.161, 21.938], [3.379, 7.939, 21.75], [8.587, 6.699, 20.037], [1.907, 5.541, 18.419], [0.108, 6.847, 15.862], [6.817, 7.026, 18.058], [1.561, 0.061, 13.491], [3.325, 0.476, 14.3], [6.034, 8.33, 15.401], [8.573, 1.07, 12.994], [3.369, 1.551, 18.174], [10.207, 9.799, 15.57], [6.97, 8.482, 13.483], [5.16, 1.905, 20.026], [1.295, 8.426, 14.935], [10.475, 6.209, 18.222], [5.136, 0.388, 18.24], [6.591, 4.527, 18.672], [8.669, 9.241, 19.715], [3.903, 9.168, 15.514], [8.954, 3.763, 19.0], [7.725, 2.416, 14.218], [5.032, 2.651, 14.263]]}, "structure_after_r2SCAN": {"cell_angstrom": [10.5, 10.5, 29.0], "elements": "O Si Si Si O O O Si O O O Si Si O Si O Si Si Si O Si O O Si O O O Si Si O O O O O Si O O Si O O Si O O O O Si O O Si O O O O Si O Si O O O Si Si O O Si O O O O O O O O O O O O O O O Hf O O O Hf O O O Hf O O Hf O Hf O O O O Hf O O O Hf O O Hf O O Hf Hf Hf O O O Hf O Hf O O O O O Hf Hf Hf Hf O O O Hf Hf O O Hf O O O Hf Hf Hf O Hf O O O Sc Y O Sc O O Sc O Sc Sc O O O Sc O O Y O O O", "tags": "00111100000110111001000110100110001110100111110011010100111110001101111012212111111212121221211121122221122121122121221212122111122212221121222111111111111111111111", "positions_angstrom": [[3.377, 3.662, 5.918], [4.443, 4.417, 6.902], [7.194, 6.653, 9.11], [6.396, 2.925, 13.443], [7.206, 6.85, 12.67], [1.399, 6.539, 11.96], [4.053, 10.207, 8.367], [3.452, 9.07, 7.364], [10.32, 10.194, 5.732], [0.429, 7.787, 7.015], [9.6, 4.135, 7.23], [3.916, 8.667, 12.099], [4.476, 10.468, 9.879], [0.727, 4.237, 5.275], [4.057, 1.713, 15.151], [3.347, 0.815, 10.624], [0.999, 7.989, 11.371], [1.226, 7.245, 8.364], [0.24, 4.218, 8.348], [2.882, 4.897, 13.352], [5.361, 7.169, 6.847], [0.87, 9.965, 8.187], [9.397, 2.346, 5.241], [8.768, 9.077, 10.73], [0.815, 1.28, 9.944], [4.699, 8.564, 6.46], [7.572, 2.901, 10.016], [9.644, 3.925, 5.643], [10.428, 0.563, 8.862], [2.213, 9.023, 11.997], [9.23, 10.254, 9.671], [4.219, 6.012, 6.78], [7.773, 5.666, 7.874], [6.551, 6.678, 5.855], [2.039, 1.748, 10.86], [5.012, 3.202, 10.654], [10.093, 3.797, 9.732], [0.819, 9.331, 6.687], [6.487, 1.817, 12.182], [2.749, 7.837, 8.202], [1.814, 3.294, 6.121], [8.173, 7.815, 9.809], [1.665, 1.653, 12.39], [4.79, 9.262, 13.292], [6.316, 4.404, 12.771], [2.902, 5.889, 12.098], [6.019, 4.172, 6.51], [0.948, 5.666, 8.46], [6.246, 2.186, 10.6], [5.866, 0.807, 9.848], [9.992, 1.498, 7.609], [10.058, 8.621, 11.707], [1.41, 1.772, 5.711], [3.773, 3.969, 9.987], [2.364, 9.515, 6.236], [7.235, 5.285, 6.365], [3.913, 7.1, 12.44], [2.401, 3.217, 10.333], [0.852, 7.868, 9.79], [8.941, 3.422, 10.79], [7.179, 5.472, 11.876], [4.112, 3.984, 8.427], [5.928, 7.349, 8.374], [10.37, 1.303, 6.027], [6.642, 5.75, 10.347], [9.399, 2.241, 11.737], [1.483, 3.366, 7.719], [7.809, 9.693, 11.919], [4.571, 9.053, 10.674], [8.633, 4.782, 11.635], [3.497, 5.4, 10.675], [8.346, 4.826, 5.248], [1.312, 0.318, 16.215], [3.249, 5.627, 21.971], [10.248, 0.376, 21.968], [1.574, 6.981, 20.122], [6.748, 8.154, 21.781], [6.63, 9.668, 18.035], [10.111, 0.375, 13.882], [3.243, 8.43, 19.591], [1.647, 5.493, 16.295], [10.23, 1.296, 18.236], [8.647, 8.421, 14.776], [10.249, 4.153, 23.357], [1.529, 1.606, 20.155], [8.497, 2.859, 23.728], [4.927, 9.643, 19.922], [1.498, 1.49, 22.251], [3.664, 4.647, 18.824], [4.997, 8.112, 23.736], [3.249, 4.152, 23.354], [8.311, 10.467, 16.338], [5.0, 1.489, 22.251], [9.796, 8.719, 17.487], [1.351, 9.397, 19.398], [4.988, 7.04, 20.075], [3.247, 2.901, 21.767], [8.35, 0.392, 18.265], [4.661, 5.51, 16.176], [1.502, 5.3, 23.788], [3.248, 0.374, 21.965], [8.498, 6.745, 22.268], [1.498, 2.859, 23.721], [8.416, 6.399, 16.484], [3.141, 4.674, 15.294], [8.499, 10.556, 23.785], [10.249, 5.629, 21.975], [6.604, 8.48, 19.726], [10.247, 9.409, 23.363], [1.702, 0.438, 18.067], [1.267, 3.978, 19.306], [4.998, 2.858, 23.723], [10.241, 2.904, 21.77], [8.302, 5.767, 18.365], [4.999, 5.298, 23.786], [10.225, 8.131, 19.465], [10.239, 8.156, 21.782], [8.496, 8.113, 23.743], [3.409, 9.683, 17.84], [6.747, 2.902, 21.768], [4.86, 0.753, 16.19], [8.498, 1.492, 22.253], [6.89, 2.99, 19.634], [5.0, 6.741, 22.264], [6.75, 4.151, 23.356], [8.458, 1.688, 20.167], [3.279, 7.144, 18.038], [6.818, 1.737, 18.152], [7.558, 8.417, 16.477], [3.248, 9.408, 23.36], [6.75, 5.628, 21.973], [1.5, 10.554, 23.782], [10.279, 2.708, 19.671], [4.997, 10.554, 23.782], [1.496, 8.113, 23.735], [8.5, 5.3, 23.789], [4.958, 5.964, 18.074], [3.104, 2.973, 19.689], [6.748, 9.407, 23.362], [3.035, 2.802, 15.778], [1.498, 6.742, 22.265], [6.749, 0.374, 21.968], [3.246, 8.152, 21.779], [8.451, 6.89, 20.07], [1.786, 5.71, 18.454], [-0.003, 6.96, 15.894], [6.689, 7.202, 18.089], [1.507, 0.105, 13.486], [3.255, 0.559, 14.341], [5.939, 8.43, 15.416], [8.53, 1.111, 12.982], [3.232, 1.731, 18.197], [10.118, 9.919, 15.594], [6.907, 8.522, 13.476], [5.03, 2.08, 20.058], [1.184, 8.536, 14.975], [10.349, 6.373, 18.271], [5.008, 0.569, 18.284], [6.464, 4.715, 18.738], [8.544, 9.432, 19.724], [3.856, 9.293, 15.566], [8.817, 3.935, 19.025], [7.694, 2.46, 14.23], [4.999, 2.7, 14.243]]}, "run_times": ["melt and quench of 2 cells with the learned potential PET-MAD, 64 runs (164 atoms): 3,015 to 5,520 s each on 4 vCPUs (AMD EPYC, Intel Xeon).", "r²SCAN relaxation, 128 runs (164 atoms): 101 to 997 s each on 16 vCPUs (AMD EPYC, Intel Xeon).", "HSE06 single point, 4 runs (164 atoms): 421 to 898 s each on 16 vCPUs (AMD EPYC, Intel Xeon)."]}